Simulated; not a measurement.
{"formula": "Pt8ZnB2", "space_group": "C2/m", "property": "plasma frequency and Fermi velocity", "method": {"name": "r²SCAN", "program": "The DFT code and BoltzTraP2 26.3.1", "known_error": "In our tests on 28 metals, its plasma frequencies missed the measured ones by 13% in the median and were mostly too high, most of all in the magnets Fe and FeSn, at 1.7 and 2.6 times the measured."}, "notes": ["BoltzTraP2 interpolated the bands from 3007 irreducible k-points. The sums over the Fermi surface are at 300 K, without spin–orbit coupling. The plasma frequency is Drude's, unscreened. All electrons are taken to have one mean free path λ, which isn't calculated. Correlations that make electrons heavier are left out."], "values": {"plasma_frequency_eV": 3.93, "rms_fermi_velocity_1e5_m_per_s": 4.38, "resistivity_times_mean_free_path_1e-16_ohm_m2": 15.6, "lowest_plasma_frequency_eV": 3.75, "highest_plasma_frequency_eV": 4.06, "resistivity_times_mean_free_path_along_best_axis_1e-16_ohm_m2": 14.4, "resistivity_times_mean_free_path_along_worst_axis_1e-16_ohm_m2": 17.4}, "structure": {"cell": {"a": 13.723, "b": 4.173, "c": 5.815, "beta": 113.38}, "sites": [["Pt", "4i", 0.1037, 0, 0.6917], ["Pt", "4i", 0.1992, 0, 0.3515], ["Pt", "4i", 0.3248, 0, 0.9586], ["Pt", "4i", 0.4583, 0, 0.695], ["Zn", "2a", 0, 0, 0], ["B", "4i", 0.3445, 0, 0.328]], "relaxed_in": "r²SCAN", "starting_structure": "a calculated one from the Alexandria database"}, "ground_state": {"method": "r²SCAN", "program": "dft", "energy_above_hull_meV_per_atom": 97, "magnetic_order": "none"}, "notes_on_the_results": {"notes": ["The plasma frequency is 4.06 eV at 22° from c, 3.99 along b and 3.75 at 20° from [101], with a root mean square of 3.93. On their own k-mesh, these sums have 0.43 states per eV and atom at the Fermi level.", "The resistivity times λ is 14.4 × 10⁻¹⁶ Ω m² along b, 15.3 at 17° from c and 17.4 at 17° from the normal to the bc plane, with a harmonic mean of 15.6."]}, "run_times": {"this_property": ["r²SCAN single point with band energies, 9 runs (11 atoms, 320 k-points): from 10 s (bands at 137 k-points) to 30 s (bands at 1,003 k-points) on 16 vCPUs (AMD EPYC), summing to 3.0 min.", "BoltzTraP2, band interpolation and Boltzmann transport, 4 runs (11 atoms): from 4 s (7 bands, 137 irreducible k-points) to 52 s (8 bands, 3,007 irreducible k-points) on 4 vCPUs (AMD EPYC), summing to 70 s.", "Together these used 53 vCPU-minutes."]}}